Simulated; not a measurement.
{"formula": "Zr2SiAsTe2", "space_group": "P-4m2", "property": "relaxed structure and formation energy", "method": {"name": "r²SCAN+rVV10", "program": "dft", "known_error": "On layered crystals in our tests, it missed measured formation enthalpies by 0.08 eV per atom and volumes by 1.9% on average. Its competing phases and elements may have used one too. Put on one zero, their energies agreed within 0.13 meV per atom in nine of ten, but about one magnetic run in fifty ended in another state."}, "notes": ["A learned potential took the relaxation's first steps, and DFT finished it. No distortion of lower symmetry was looked for, except any that an order of spins or orbitals brings, so the crystal may be unstable against one.", "The values with spin–orbit coupling rest on a further run, with no atom moved. All the others leave it out.", "The hull is built from a list of measured and predicted phases of these elements, in the same method. Most of those were relaxed by a learned potential and then loosely by DFT, which in a few left the potential's cell as it was.", "In our tests the cohesive energies of 22 transition metals missed by 0.4 eV per atom on average, and a compound carries its elements' errors in proportion.", "The states at the Fermi level are averaged over about 0.1 eV.", "Our list of phases has no other structure of this formula, so none was compared.", "The relaxed crystal is itself among the listed phases, one from the Materials Project."], "structure": {"cell": {"a": 3.735, "c": 10.018}, "sites": [["Zr", "2g", 0, 0.5, 0.2072], ["Si", "1a", 0, 0, 0], ["As", "1b", 0.5, 0.5, 0], ["Te", "2g", 0, 0.5, 0.6559]], "relaxed_in": "r²SCAN+rVV10", "before_relaxation": {"source": "a calculated one from the Materials Project", "space_group": "P-4m2", "cell": {"a": 3.753, "c": 10.277}, "sites": [["Zr", "2g", 0, 0.5, 0.2038], ["Si", "1a", 0, 0, 0], ["As", "1b", 0.5, 0.5, 0], ["Te", "2g", 0, 0.5, 0.6605]]}}, "values": {"formation_energy_eV_per_atom": -0.98, "energy_above_hull_meV_per_atom": 14, "cohesive_energy_eV_per_atom": 5.12, "band_gap_eV": 0.0, "states_at_fermi_level_per_eV_per_atom": 0.23, "unenhanced_sommerfeld_coefficient_mJ_per_K2_per_mol_of_atoms": 0.54, "density_g_per_cm3": 6.42, "volume_Å3_per_atom": 23.29, "magnetic_order": "none", "formation_energy_with_spin_orbit_eV_per_atom": -0.976, "band_gap_with_spin_orbit_eV": 0.0, "states_at_fermi_level_with_spin_orbit_per_eV_per_atom": 0.23, "dimensions_of_bonding": 2, "is_polar": false, "nearest_neighbours_Å": {"Si–As": 2.64, "Zr–Si": 2.79, "Zr–Te": 2.98}, "neighbours": {"Zr": "2 Si at 2.79 Å, 2 As at 2.79 Å, 4 Te at 2.98 Å and 4 Zr at 3.74 Å [ZrAs₂Te₄ trigonal prism]", "Si": "4 As at 2.64 Å and 4 Zr at 2.79 Å", "As": "4 Si at 2.64 Å and 4 Zr at 2.79 Å", "Te": "4 Zr at 2.98 Å"}, "shortest_distances_of_other_pairs_Å": {"Si–Si": 3.74}, "lowest_mixture_of_other_formulas": [{"formula": "Zr2AsTe2", "space_group": "R-3m", "share_of_atoms": 0.833, "formation_energy_eV_per_atom": -1.193, "structure_is_by_analogy": true}, {"formula": "Si", "share_of_atoms": 0.167}], "energy_above_that_mixture_meV_per_atom": 14}, "notes_on_the_results": {"notes": ["Through its 2 As and 4 Te, Zr shares faces with 2 Zr, edges with 2 Zr and 2 Si, and corners with 8 Zr (Zr–As/Te–Zr 124 to 125°) and 4 Si. Through its 4 As, Si shares edges with 4 Zr and 4 Si, and corners with 8 Zr and 4 Si (Si–As–Si 180°).", "The strongest bonds, judged by their lengths, form layers, and the shortest contact between those is Te–Te at 4.09 Å.", "The formation energy is relative to ω-Zr (lower in r²SCAN+rVV10 than its usual form), diamond Si, grey As and trigonal Te.", "No lower state came from starting with parallel spins."]}, "run_times": {"relaxation_and_ground_state": ["The learned potential PET-MAD, first guess at the structure, which DFT may not use (6 atoms): 10 s on 4 vCPUs (AMD EPYC).", "r²SCAN+rVV10 single point, 4 runs (6 atoms): from 6 s (72 k-points, spin-polarised) to 11 s (256 k-points, spin-polarised, light settings) on 4 vCPUs (AMD EPYC), summing to 34 s.", "r²SCAN+rVV10 relaxation (6 atoms, 256 k-points, 8 steps): 20 s on 4 vCPUs (AMD EPYC).", "r²SCAN+rVV10 relaxation (6 atoms, 845 k-points, 6 steps): 16 s on 16 vCPUs (AMD EPYC).", "r²SCAN+rVV10 single point with band energies (6 atoms, 324 k-points, bands at 164 k-points): 11 s on 16 vCPUs (AMD EPYC).", "r²SCAN+rVV10 single point with density of states (6 atoms, 128 k-points, 1,024-point k-mesh for the density of states): 11 s on 4 vCPUs (AMD EPYC).", "r²SCAN+rVV10+SOC single point with density of states (6 atoms, 128 k-points, 1,024-point k-mesh for the density of states): 19 s on 16 vCPUs (AMD EPYC).", "Together these used 17 vCPU-minutes."]}}